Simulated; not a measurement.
{"formula": "Cs7Ni4F15", "space_group": "P2_1/c", "property": "relaxed structure and formation energy", "method": {"name": "r²SCAN+U (U = 2.4 eV on Ni)", "program": "dft", "known_error": "On oxides and halides with a U in our tests, it missed measured formation enthalpies by 0.03 eV per atom and volumes by 1% on average. Its competing phases and elements may have used any of our builds. Put on one zero, their energies agreed within 0.13 meV per atom in nine of ten, but about one magnetic run in fifty ended in another state."}, "notes": ["A learned potential took the relaxation's first steps, and DFT finished it. No distortion of lower symmetry was looked for, except any that an order of spins or orbitals brings, so the crystal may be unstable against one.", "The hull is built from a list of measured and predicted phases of these elements, in the same method. Most of those were relaxed by a learned potential and then loosely by DFT, which in a few left the potential's cell as it was.", "The energies of the metals with a U, and of O₂, F₂ and Cl₂, each have a shift that is fitted to measured formation enthalpies.", "In our tests on fluorides of Cr and Co, the method favoured the metal's higher valence by about 0.2 eV per metal atom, which bears on the energy above the hull.", "A label such as Cs1 counts that element's sites, in the structure's order.", "The formation energy is relative to bcc Cs, Ni's fitted energy and F₂'s fitted energy.", "Our list of phases has no other structure of this formula, so none was compared.", "In our tests on five chlorides and bromides, the gap in r²SCAN with a U was up to 1.5 eV too narrow. We have tested no fluoride, whose gap may be several eV too narrow.", "r²SCAN+U can choose the wrong magnetic order, or give one to a crystal that really has none."], "values": {"formation_energy_eV_per_atom": -2.707, "energy_above_hull_meV_per_atom": 0, "band_gap_eV": 5.1, "gap_is_direct": true, "least_direct_gap_eV": 5.1, "density_g_per_cm3": 4.91, "volume_Å3_per_atom": 18.86, "magnetic_order": "antiferromagnetic", "kind_of_order_is_decided_in_this_method": true, "net_moment_μB_per_formula_unit": 0.0, "dimensions_of_bonding": 3, "is_polar": false, "nearest_neighbours_Å": {"Ni–F": 1.96, "Cs–F": 2.93}, "neighbours": {"Cs1 and Cs3": "10 F at 3.03 to 3.36 Å", "Cs2": "10 F at 3.00 to 3.13 Å", "Cs4": "8 F at 2.93 to 3.12 Å", "Ni1 and Ni2": "6 F at 1.96 to 2.10 Å [NiF₆ octahedron, angles 80 to 95°]", "F1 and F4": "2 Ni at 2.03 to 2.05 Å (174 to 180° apart) and 4 Cs at 3.04 to 3.29 Å", "F2, F5 and F6": "2 Ni at 2.04 to 2.10 Å (83 to 84° apart) and 4 Cs at 2.98 to 3.31 Å", "F3, F7 and F8": "1 Ni at 1.96 to 1.97 Å and 5 Cs at 2.93 to 3.36 Å"}, "shortest_distances_of_other_pairs_Å": {"Ni–Ni": 2.76, "Cs–Ni": 3.61, "Cs–Cs": 3.98}, "lowest_mixture_of_other_formulas": [{"formula": "Cs2NiF4", "space_group": "I4/mmm", "share_of_atoms": 0.673, "formation_energy_eV_per_atom": -2.716, "structure_is_by_analogy": true}, {"formula": "Cs4Ni3F10", "space_group": "Cmce", "share_of_atoms": 0.327, "formation_energy_eV_per_atom": -2.671, "structure_is_from": "the Materials Project"}], "energy_above_that_mixture_meV_per_atom": -6}, "structure": {"cell": {"a": 7.873, "b": 10.876, "c": 11.466, "beta": 92.79}, "sites": [["Cs", "2a", 0, 0, 0], ["Cs", "4e", 0.1625, 0.1542, 0.3036], ["Cs", "4e", 0.3305, 0.0045, 0.6678], ["Cs", "4e", 0.4973, 0.1805, 0.0275], ["Ni", "4e", 0.0768, 0.6623, 0.9296], ["Ni", "4e", 0.2575, 0.6729, 0.7299], ["F", "2c", 0, 0, 0.5], ["F", "4e", 0.0216, 0.6021, 0.7614], ["F", "4e", 0.1478, 0.2357, 0.5554], ["F", "4e", 0.1676, 0.7353, 0.0834], ["F", "4e", 0.1698, 0.691, 0.337], ["F", "4e", 0.3099, 0.5928, 0.8941], ["F", "4e", 0.3308, 0.5272, 0.6439], ["F", "4e", 0.4843, 0.7485, 0.7229]], "relaxed_in": "r²SCAN+U (U = 2.4 eV on Ni)", "before_relaxation": {"source": "a calculated one from the Materials Project", "space_group": "P2_1/c", "cell": {"a": 7.855, "b": 10.849, "c": 11.433, "beta": 92.81}, "sites": [["Cs", "2a", 0, 0, 0], ["Cs", "4e", 0.1627, 0.1543, 0.3038], ["Cs", "4e", 0.3308, 0.0048, 0.6677], ["Cs", "4e", 0.4965, 0.1804, 0.0278], ["Ni", "4e", 0.0771, 0.6623, 0.9288], ["Ni", "4e", 0.2578, 0.6731, 0.7296], ["F", "2c", 0, 0, 0.5], ["F", "4e", 0.0214, 0.6023, 0.7608], ["F", "4e", 0.1473, 0.2359, 0.5554], ["F", "4e", 0.1681, 0.7353, 0.0829], ["F", "4e", 0.1702, 0.6906, 0.3367], ["F", "4e", 0.3103, 0.5928, 0.8934], ["F", "4e", 0.3312, 0.5273, 0.6438], ["F", "4e", 0.485, 0.7482, 0.7222]]}}, "notes_on_the_results": {"notes": ["Through its 6 F, Ni1 shares a face with 1 Ni, and corners with 2 Ni (Ni–F–Ni 174 to 180°). Through its 6 F, Ni2 shares a face with 1 Ni, and a corner with 1 Ni (Ni–F–Ni 174°). That count leaves out Cs.", "The relaxed crystal is itself among the listed phases, one from the Materials Project, and the Materials Project or the COD lists a sample in its space group.", "Occupations of the d shells' natural orbitals, out of 1 for each spin, with U = 2.4 eV on Ni: Ni1, majority 1.00 × 5 and minority 1.00 × 3, 0.11, 0.10; Ni2, majority 1.00 × 5 and minority 1.00 × 3, 0.12, 0.10.", "The band gap is direct, at Γ."]}, "run_times": {"relaxation_and_ground_state": ["The learned potential PET-OMat, first guess at the structure, which DFT may not use (52 atoms): 8 s on 4 vCPUs (Intel Xeon).", "r²SCAN+U single point (52 atoms, 12 k-points, spin-polarised): 81 s on 4 vCPUs (Intel Xeon 6975P-C).", "r²SCAN+U single point, 3 runs (52 atoms, 54 k-points, spin-polarised): 46 s to 3.6 min each on 16 vCPUs, summing to 6.2 min.", "r²SCAN+U relaxation (52 atoms, 12 k-points, spin-polarised, 4 steps): 60 s on 16 vCPUs (Intel Xeon).", "r²SCAN+U single point, 55 runs (light settings): from 14 s (52 atoms, 12 k-points, spin-polarised) to 49 s (104 atoms, 8 k-points, spin-polarised) on 16 vCPUs (AMD EPYC), summing to 26 min.", "r²SCAN+U single point with band energies, 2 runs (52 atoms, 54 k-points, spin-polarised): 6 s (bands at 10 k-points) and 10 s (bands at 56 k-points) on one H100 GPU.", "Together these used 9.1 vCPU-hours and 16 s of an H100."]}}